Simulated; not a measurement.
{"fragment": "CHCHCHCHCHCC", "formula": "C7H5", "face": "Cu(111)", "about": "Part of a network of reactions for the thermal atomic layer deposition of Cu on itself. The slab was cut from the crystal at rev-vdW-DF2's lattice (a = 3.608 Å), and is 6.2 Å thick, with its lowest 50% of atoms held. In rev-vdW-DF2's tests of this slab with Cl, CO and an adatom, a finer k-mesh than the energies' moved an energy of adsorption by up to 0.02 eV (1.4%), a wider cell (where the site was the same) by 0.03 eV (2.2%), and more held layers by 0.04 eV (3.0%), where the percentages are of those energies' mean size.", "method": "Plane-wave PAW DFT. rev-vdW-DF2 made the structures and vibrations, from starts that learned potentials proposed, and r²SCAN+rVV10, optB88-vdW and RPBE are single points on those structures. optB88-vdW is close kin to rev-vdW-DF2, so their agreement shows little, and RPBE has no dispersion, so it binds large fragments too weakly. A star marks what is adsorbed. Each fragment is alone in its cell on a clean face, where a film that grows is crowded and rough. Energies are electronic, with no zero-point energy unless they say so. The slab is Cu64, with its lowest 32 atoms held, in a cell of 0.90 nm² by 22.5 Å, with a dipole correction. Its k-mesh is 2×2 shifted for structures and 4×4 shifted for energies, which are extrapolated from a Gaussian smearing of 0.2 eV. Each energy had a search for lower electronic states. rev-vdW-DF2's also tested for a magnet, and the other methods have spin only where it found one. Free molecules and solids were relaxed in rev-vdW-DF2 too, in cells and meshes of their own, and each method has one cutoff for them and the slab. Atoms count as bonded within 1.22 times the sum of their covalent radii plus 0.1 Å, and hollows of different stacking aren't told apart. Wavenumbers are with the slab held still, so by the reduced mass the stretch of a bond to one of its atoms is too low, by up to about half where that atom is much the lighter.", "search": "The learned potential PET-MAD relaxed 112 starts, which were made by docking it at random sites. It then tried 96 changes to the lowest. Another learned potential relaxed 144 more starts. DFT relaxed 5 of the proposed structures.", "known_errors": ["Against 9 binding energies of H, O and small molecules on Ru, Rh and Ir, derived from measurements, the mean absolute error was 0.33 eV (29% of the mean size) in rev-vdW-DF2, 0.49 (43%) in r²SCAN+rVV10, 0.33 (29%) in optB88-vdW and 0.29 (25%) in RPBE. In rev-vdW-DF2, all of them were too strong. RPBE's error is mostly that of NH₃ and two alkanes, which it binds too weakly or not at all. In rev-vdW-DF2, 7 differences between them of over 0.2 eV (0.61 on average) were 25% off, and 100% had the right sign. So rev-vdW-DF2 missed our pass mark (0.2 eV and 25%, with differences under 50% off and 85% right in sign). Trends between faces are barely tested. No measured case had a halogen, a precursor or a large ligand, or was on Mo or a compound.", "A random 75 early fragments were searched again, about three times as hard and from another seed. In rev-vdW-DF2 that found a state over 0.1 eV lower (3% of a mean formation energy) in 6 of them, by at most 0.8 eV. The larger ones among them had had about 50 to 65 starts on PET-MAD, where later ones have 112."], "first_starts_that_became_something_else_on_PET-MAD": {"cyclo[CCCHCHCHCHCH]*": 9, "cyclo[C(C)CHCHCHCHCH]*": 8, "cyclo[CH(CC)CHCHCHCH]*": 4, "cyclo[CCCH(CHCH)CHCH]*": 2, "others": 2}, "formation_energy_eV": {"reaction": "7 CH4(g) → CHCHCHCHCHCC* + 11.5 H2(g)", "rev-vdW-DF2": 10.14, "r²SCAN+rVV10": 10.78, "optB88-vdW": 10.03, "RPBE": 12.19, "range": "2.16 eV, 20% of their mean size (0.75 eV without RPBE)", "signs": "agree"}, "in_rev-vdW-DF2": {"bonded": "C to 3 Cu (×2)", "bonds_to_the_slab_Å": {"C1–Cu(s)": [1.97, 2.02, 2.06], "C11–Cu(s)": [1.98, 2.13, 2.23]}, "own_bonds_Å": {"C1–C2": 1.27, "C2–C3": 1.38, "C3–C5": 1.4, "C5–C7": 1.4, "C7–C9": 1.41, "C9–C11": 1.41}, "bader_charge_e": -0.98, "bader_charges_e": {"C1": -0.34, "C2": -0.33, "C3": 0.05, "C5": 0.01, "C7": -0.06, "C9": -0.03, "C11": -0.41}, "work_function_eV": {"clean": 5.02, "with_it": 4.28}, "d_band_centre_of_the_bonded_atoms_when_clean_eV": -2.44, "largest_move_of_a_slab_atom_Å": 0.13, "wavenumbers_cm-1": "46 100 127 161 226 240 255 285 306 347 375 432 483 530 673 701 711 846 862 929 984 1073 1131 1177 1219 1233 1250 1375 1442 1471 1864 2806 2840 2982 3045 3059", "poses_and_their_eV_above_it_on_the_structures_mesh": [["C to 3 Cu (×2)", 0.0], ["C to 3 Cu (×2); C to 1 Cu", 0.06], ["C to 3 Cu; C to 1 Cu (×3); C to 2 Cu", 0.11], ["C to 3 Cu; C to 1 Cu (×4); C to 2 Cu", 0.14], ["C to 3 Cu; C to 1 Cu (×5); C to 2 Cu", 0.14]], "structure_Å": "C1 0.00 0.00 1.38; C2 0.69 0.06 2.44; C3 1.58 0.16 3.49; H4 1.34 0.84 4.32; C5 2.83 -0.47 3.47; H6 3.55 -0.18 4.25; C7 3.23 -1.42 2.53; H8 2.44 -1.89 1.92; C9 4.51 -2.02 2.48; H10 5.21 -1.71 3.27; C11 4.93 -3.02 1.57; H12 5.82 -3.55 1.99; Cu(s) 1.31 0.78 0.00; Cu(s) -0.05 -1.52 0.06; Cu(s) -1.31 0.72 0.11; Cu(s) 3.82 -3.75 0.10; Cu(s) 6.38 -3.68 0.02; Cu(s) 5.12 -1.47 0.13"}, "run_times": ["a search for a fragment's poses with the learned potential PET-MAD (76 atoms): 859 s on 16 vCPUs (AMD EPYC).", "relaxations with a learned potential, and not DFT (76 atoms): 24 s on one shared H100.", "rev-vdW-DF2 relaxation of a slab, 6 runs (64 to 76 atoms): 33 to 259 s each on 16 vCPUs (AMD EPYC, Intel Xeon).", "rev-vdW-DF2 single point on a slab, with a search for lower electronic states, 4 runs (64 to 76 atoms): 61 to 953 s each on 16 vCPUs (AMD EPYC, Intel Xeon).", "r²SCAN+rVV10 single point on a slab, with a search for lower electronic states, 2 runs (64 to 76 atoms): 156 to 164 s each on 16 vCPUs (AMD EPYC).", "optB88-vdW single point on a slab, with a search for lower electronic states, 2 runs (64 to 76 atoms): 51 to 138 s each on 16 vCPUs (AMD EPYC, Intel Xeon).", "RPBE single point on a slab, with a search for lower electronic states, 2 runs (64 to 76 atoms): 42 to 139 s each on 16 vCPUs (AMD EPYC, Intel Xeon).", "rev-vdW-DF2 force constants of an adsorbate by finite differences in the DFT code, 2 runs (76 atoms): 480 to 853 s each on 16 vCPUs (AMD EPYC, Intel Xeon)."]}